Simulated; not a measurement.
{"formula": "Ag4RhF7", "space_group": "F-43m", "property": "spin–orbit splittings at the band edges", "method": {"name": "r²SCAN with spin–orbit coupling", "program": "dft", "known_error": "In our tests on 11 semiconductors with no atom heavier than tellurium, r²SCAN's split-off energies were typically 5% under the measured ones (in Carrier and Wei, arXiv:cond-mat/0403409), while its gaps are usually too narrow, and its spin splittings have had only one test against measurement (Sakano et al., arXiv:1205.3005)."}, "notes": ["The bands, and so the gap, were made self-consistent with spin–orbit coupling, with no atom moved.", "Coordinates of k are in the reciprocal axes of the conventional cell.", "The remaining notes are on the crystal's structure and ground state.", "r²SCAN puts Cu's and Ag's filled d levels too high, so such a compound's gap is typically 1 to 2 eV too narrow, and can close."], "values": {"r²SCAN_gap_without_the_coupling_eV": 0.7, "r²SCAN_gap_with_the_coupling_eV": 0.63, "valence_top_at": "near k = (1, 0.08, 0.08)", "conduction_bottom_at": "X", "valence_split_off_energy_eV": 0.21, "valence_spin_splitting_meV": 7, "valence_spin_splitting_coefficient_α_eV_Å": "under 0.05", "conduction_spin_splitting_meV": 0, "conduction_spin_splitting_coefficient_α_eV_Å": "under 0.05"}, "structure": {"cell": {"a": 9.595}, "sites": [["Ag", "16e", 0.3894, 0.3894, 0.3894], ["Rh", "4a", 0, 0, 0], ["F", "4c", 0.25, 0.25, 0.25], ["F", "24f", 0.2072, 0, 0]], "relaxed_in": "r²SCAN", "starting_structure": "a calculated one, made by putting other elements into a structure from the Materials Project or the Crystallography Open Database and relaxing it with the learned potential PET-OMat"}, "ground_state": {"method": "r²SCAN", "program": "dft", "energy_above_hull_meV_per_atom": 108, "magnetic_order": "none"}, "notes_on_the_results": {"notes": ["Without the coupling, the valence edge at X has three levels within 215 meV. With it, the second pair of levels there lies 167 meV lower than the first, and the third 350 meV lower. That fits one threefold level which the crystal field has split, with a split-off energy of 209 meV, though the levels' orbitals weren't examined. The coupling has the reverse of its sign in p orbitals, so papers often give this energy a minus sign.", "Without the coupling, the conduction edge isn't a threefold level that lies clear of the other bands, so it gets no split-off energy.", "Spins at the valence edge: the band's two branches lie 7.1 meV apart. The edge lies 0.077 Å⁻¹ from X, where time reversal makes them meet, and 1.4 meV higher than the band there. Near X they have no splitting that is linear in k, or one with a coefficient under 0.05 eV Å. The fit gives about 0.045, which is too small to be resolved here.", "Spins at the conduction edge: the band's two branches lie within 1 meV of each other. Near X they have no splitting that is linear in k, or one with a coefficient under 0.05 eV Å. The fit gives about 0.040, which is too small to be resolved here."]}, "run_times": {"this_property": ["r²SCAN+SOC single point with band energies (12 atoms, 4×4×4 k-mesh, with a search for the band edges over many further k-points): 20 s on 16 vCPUs (AMD EPYC)."]}}